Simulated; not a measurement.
{"formula": "PtInGe", "space_group": "C2/m", "property": "optical response and colour of a metal", "method": {"name": "r²SCAN", "program": "dft", "known_error": "In our tests on 21 metals, its reflectance near 633 nm missed the measured one by 4 percentage points in the median, but by 19 to 28 in copper, TiN and AuAl₂, and in an earlier test by 38 in VN."}, "notes": ["The spectrum is that of independent particles, without local fields or spin–orbit coupling. The free electrons' damping isn't calculated, but taken as 0.1 eV. The transitions between bands are smeared by 0.1 eV, and their lifetimes, which would smooth peaks and dips, are left out.", "A reflectance is a flat surface's at normal incidence, and the colour is that of its mirror reflection in daylight. They and ε are means over polarisations. The film is free-standing and has that mean ε, and the sunlight is AM1.5G. The sphere is far smaller than the wavelength, and a value for a range is a mean over photon energy. The dip is the lowest clear local minimum from 390 to 750 nm, and its place is only rough.", "The lowest plasmon is taken as the first energy at which ε₁ rises through zero with an ε₂ under 2, or under 5 if that zero is sharp. The strongest peak of energy loss can lie far higher. Over 8 eV ε₁ often grazes zero, so the plasmon can be many eV wide, and another zero could have counted. Its energy hasn't been tested against measurement."], "caution": "The crystal's structure or ground state is in some doubt; see the notes after the results.", "structure": {"cell": {"a": 9.277, "b": 3.831, "c": 7.617, "beta": 122.73}, "sites": [["Pt", "4i", 0.1686, 0, 0.2223], ["In", "4i", 0.4081, 0, 0.1154], ["Ge", "4i", 0.1542, 0, 0.549]], "relaxed_in": "r²SCAN", "starting_structure": "a calculated one from the Alexandria database"}, "values": {"unscreened_plasma_energy_of_free_electrons_eV": 5.58, "least_unscreened_plasma_energy_over_polarisations_eV": 4.56, "polarisation_of_plasmon_and_onset": "in the direction in which the crystal conducts best", "lowest_plasmon_eV": 14.58, "interband_onset_eV": null, "reflectance_percent": {"450 nm": 52, "550 nm": 55, "633 nm": 58, "650 nm": 58}, "permittivity_at_633_nm": {"ε1": -1.7, "ε2": 24}, "dip_in_reflectance": {"wavelength_nm": 480, "reflectance_percent": 51}, "interband_ε2": {"0.5 eV": 34, "0.75 eV": 19, "1 eV": 24, "1.25 eV": 23, "1.5 eV": 26, "2 eV": 23, "3 eV": 18, "5 eV": 8.0}, "plasmonic_quality_−ε1/ε2_at_633_nm": 0.07, "colour_CIELAB": {"L*": 79, "a*": 2, "b*": 3, "C*": 4}, "sunlight_absorbed_by_an_opaque_piece_percent": 40, "daylight_through_a_10_nm_film_percent": 22, "width_of_hyperbolic_range_eV": 0.0, "absorption_of_a_small_sphere_in_water_um2_per_um3": {"400 to 700 nm": 13, "700 to 1350 nm": 5.1}, "mean_interband_ε2_from_800_to_2500_nm": 23}, "ground_state": {"method": "r²SCAN", "program": "dft", "energy_above_hull_meV_per_atom": 41, "magnetic_order": "none"}, "notes_on_the_results": {"notes": ["The free electrons' plasma energy is 5.58 eV (6.5 along b, 5.5 along c and 4.6 perpendicular to the bc plane). The plasmon is given for light polarised in the direction in which the crystal conducts best. That polarisation's ε₁ first rises through zero at 2.42 eV, but with an ε₂ of 17 that is too damped to count as a plasmon. The lowest zero that is sharp, or has little loss, is the plasmon at 14.58 eV.", "Up to 8 eV, the mean ε₂ of the transitions between bands has a local peak of 26 at 1.5 eV. For light polarised in the direction in which the crystal conducts best, the ε₂ of the transitions between bands is already over 1 at 0.3 eV, the lowest energy that is looked at, so no onset is given. A clear window, in which it stays under 1 just above the plasmon, is looked for only where the plasmon lies under 5 eV.", "At 633 nm, by axis, ε is −5.6 + 24i along c, −4.0 + 21i along b and 4.6 + 26i perpendicular to the bc plane.", "The absorption of a small sphere of it in water has no strong, clear peak between 0.5 and 5 eV, but rises to 66 μm² per μm³ by 5 eV. The sphere's plasmon needs ε₁ near −3.5 and a small ε₂.", "From 0.79 eV to 3.58 eV, ε₁ is negative for one polarisation and positive for another. But to count as hyperbolic it has to be larger in size than ε₂ in both, and no such range is 0.05 eV wide. Within that stretch it comes nearest at 1.34 eV, where ε is −9.6 + 21i along b and 11 + 24i nearly perpendicular to the bc plane.", "The remaining notes are on the crystal's structure and ground state.", "Another structure of this formula, one from Alexandria in space group P4/nmm, lies 16 meV per atom below the crystal."]}, "run_times": {"this_property": ["r²SCAN single point with independent-particle optics (6 atoms, 576 k-points, 288-point k-mesh for the optics, 90 bands, k·p interpolation between the k-points): 1.8 min on 4 vCPUs (Intel Xeon)."]}}